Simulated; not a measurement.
{"fragment": "Al(C2H5)(CH3)", "formula": "AlC3H8", "face": "Al₃Ti(110)", "about": "Part of a network of reactions for the thermal atomic layer deposition of Al3Ti on itself. The slab was cut from the crystal at rev-vdW-DF2's lattice (a = 3.833, c = 8.610 Å), and is 8.1 Å thick, with its lowest 57% of atoms held and Al outermost. In rev-vdW-DF2 it had the lowest surface energy of 23 endings of 9 low-index faces that aren't polar, each in its smallest cell, at chemical potentials midway between those of the film's equilibria with its two neighbouring solids. In rev-vdW-DF2's tests of this slab with Cl, CO and an adatom, a finer k-mesh than the energies' moved an energy of adsorption by up to 0.03 eV (1.9%), a wider cell (where the site was the same) by 0.007 eV (0.5%), and more held layers by 0.07 eV (4.5%), where the percentages are of those energies' mean size.", "method": "Plane-wave PAW DFT. rev-vdW-DF2 made the structures and vibrations, from starts that learned potentials proposed, and r²SCAN+rVV10, optB88-vdW and RPBE are single points on those structures. optB88-vdW is close kin to rev-vdW-DF2, so their agreement shows little, and RPBE has no dispersion, so it binds large fragments too weakly. A star marks what is adsorbed. Each fragment is alone in its cell on a clean face, where a film that grows is crowded and rough. Energies are electronic, with no zero-point energy unless they say so. The slab is Al66Ti18, with its lowest 48 atoms held, in a cell of 1.40 nm² by 25 Å, with a dipole correction. Its k-mesh is 2×2 shifted for structures and 3×3 shifted for energies, which are extrapolated from a Gaussian smearing of 0.2 eV. Each energy had a search for lower electronic states. rev-vdW-DF2's also tested for a magnet, and the other methods have spin only where it found one. Free molecules and solids were relaxed in rev-vdW-DF2 too, in cells and meshes of their own, and each method has one cutoff for them and the slab. Atoms count as bonded within 1.22 times the sum of their covalent radii plus 0.1 Å, and hollows of different stacking aren't told apart. Wavenumbers are with the slab held still, so by the reduced mass the stretch of a bond to one of its atoms is too low, by up to about half where that atom is much the lighter.", "search": "The learned potential PET-MAD relaxed 112 starts, which were made by docking it at random sites. It then tried 64 changes to the lowest. Another learned potential relaxed 144 more starts. DFT relaxed 5 of the proposed structures.", "known_errors": ["Against 9 binding energies of H, O and small molecules on Ru, Rh and Ir, derived from measurements, the mean absolute error was 0.33 eV (29% of the mean size) in rev-vdW-DF2, 0.49 (43%) in r²SCAN+rVV10, 0.33 (29%) in optB88-vdW and 0.29 (25%) in RPBE. In rev-vdW-DF2, all of them were too strong. RPBE's error is mostly that of NH₃ and two alkanes, which it binds too weakly or not at all. In rev-vdW-DF2, 7 differences between them of over 0.2 eV (0.61 on average) were 25% off, and 100% had the right sign. So rev-vdW-DF2 missed our pass mark (0.2 eV and 25%, with differences under 50% off and 85% right in sign). Trends between faces are barely tested. No measured case had a halogen, a precursor or a large ligand, or was on Mo or a compound.", "In all 26 whole reactions that were checked against tabulated enthalpies (of metal halides, carbonyls and RuO₄), all four methods put the way from the gaseous precursor to the film too far uphill, by a mean 1.6 to 1.9 eV a molecule (47% to 57% of the mean size). Their spread doesn't show this error, and how it's shared among the steps is unknown.", "A random 75 early fragments were searched again, about three times as hard and from another seed. In rev-vdW-DF2 that found a state over 0.1 eV lower (3% of a mean formation energy) in 6 of them, by at most 0.8 eV. The larger ones among them had had about 50 to 65 starts on PET-MAD, where later ones have 112."], "first_starts_that_became_something_else_on_PET-MAD": {"Al(CH3)* + C2H5*": 6, "Al(C2H5)* + CH3*": 1}, "formation_energy_eV": {"reaction": "Al(solid) + 3 CH4(g) → Al(C2H5)(CH3)* + 2 H2(g)", "rev-vdW-DF2": 1.18, "r²SCAN+rVV10": 1.33, "optB88-vdW": 1.04, "RPBE": 2.0, "range": "0.96 eV, 69% of their mean size (0.29 eV without RPBE)", "signs": "agree"}, "in_rev-vdW-DF2": {"bonded": "Al to 4 Al and 1 Ti", "bonds_to_the_slab_Å": {"Al1–Ti(s)": [2.88], "Al1–Al(s)": [3.02, 3.02, 3.02, 3.03]}, "own_bonds_Å": {"Al1–C2": 2.01, "C2–C5": 1.54, "Al1–C9": 2.0}, "bader_charge_e": -0.09, "bader_charges_e": {"Al1": 1.41, "C2": -0.65, "C5": 0.03, "C9": -0.71}, "work_function_eV": {"clean": 4.3, "with_it": 4.38}, "d_band_centre_of_the_bonded_atoms_when_clean_eV": 1.23, "largest_move_of_a_slab_atom_Å": 0.04, "wavenumbers_cm-1": "35 49 55 79 119 122 140 157 171 228 262 515 555 579 606 676 892 923 965 1150 1160 1209 1356 1385 1391 1395 1439 1451 2887 2904 2907 2930 2953 2971 2985 2994", "structure_Å": "Al1 0.00 0.00 1.60; C2 -1.65 -0.04 2.75; H3 -2.58 0.01 2.16; H4 -1.62 0.89 3.36; C5 -1.69 -1.26 3.69; H6 -1.75 -2.21 3.13; H7 -2.56 -1.24 4.37; H8 -0.79 -1.32 4.32; C9 1.61 -0.01 2.79; H10 1.60 -0.91 3.41; H11 1.54 0.85 3.48; H12 2.59 0.04 2.28; Ti(s) 0.00 0.00 -1.28; Al(s) 1.38 2.15 -0.01; Al(s) -1.38 -2.15 -0.02; Al(s) -1.37 2.15 -0.01; Al(s) 1.38 -2.15 -0.01"}, "doubts": ["Some of these results are doubtful; see the notes after them."], "notes_on_the_results": {"doubts": ["In DFT 3 of its 5 starts didn't stay whole, and the lowest of those became Al(CH3)* + C2H5*, so this minimum may be a high and short-lived one, whose energy is no guide to how strongly the face binds it."]}, "run_times": ["a search for a fragment's poses with the learned potential PET-MAD (96 atoms): 987 s on 16 vCPUs (Intel Xeon).", "relaxations with a learned potential, and not DFT (96 atoms): 22 s on one shared H100.", "rev-vdW-DF2 relaxation of a slab, 6 runs (84 to 96 atoms): 22 to 529 s each on 16 vCPUs (AMD EPYC, Intel Xeon).", "rev-vdW-DF2 single point on a slab, with a search for lower electronic states, 3 runs (84 to 96 atoms): 16 to 228 s each on 16 vCPUs (AMD EPYC).", "r²SCAN+rVV10 single point on a slab, with a search for lower electronic states, 2 runs (84 to 96 atoms): 87 to 280 s each on 16 vCPUs (AMD EPYC, Intel Xeon).", "optB88-vdW single point on a slab, with a search for lower electronic states, 2 runs (84 to 96 atoms): 23 to 35 s each on 16 vCPUs (AMD EPYC).", "RPBE single point on a slab, with a search for lower electronic states, 2 runs (84 to 96 atoms): 21 to 28 s each on 16 vCPUs (AMD EPYC).", "rev-vdW-DF2 force constants of an adsorbate by finite differences in the DFT code, 2 runs (96 atoms): 365 to 427 s each on 16 vCPUs (AMD EPYC)."]}